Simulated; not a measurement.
{"film": "amorphous In–Ga oxide (In:Ga = 1:1)", "defect": "an oxygen vacancy", "method": "Plane-wave PAW DFT in VASP 6.6.1, with the potentials In_d, Ga_d_GW, Zn, O and H, at 450 eV, in a periodic amorphous cell of about 72 metal atoms, made self-consistent at the one k-point (¼, ¼, ¼). Each run begins with a rough one in PBEsol, which in a charged cell gives a BRMIX warning, as it starts from neutral atoms. Every run is a single point at a structure that r²SCAN relaxed in our DFT code, in a cell that a learned potential had quenched. A defect's structure is a minimum from a search about one site. It needn't be the lowest there, nor its charge the stable one. The cell has one defect for about 100 O, and a uniform background cancels any charge. Its O are matched to the perfect film's by the least movement, which also names any vacant site, and a distance from the defect is from the nearest of that site and its H. r²SCAN and LAK are meta-GGAs, and HSE06 is a screened hybrid. A hyperfine coupling, as ESR or ENDOR sees it, is between the cell's one unpaired electron and a nucleus, with the atoms at rest, scalar relativity and no spin–orbit coupling. It has an isotropic (Fermi contact) part and a dipolar one, and its principal values include both. The core's polarisation is included for O, and left out for the metals. The nuclear g-factors are 5.586 for ¹H, −0.758 for ¹⁷O, 1.231 for ¹¹⁵In, 1.344 for ⁶⁹Ga and 0.350 for ⁶⁷Zn, from PySCF's table. An atom's spin is that within its own sphere, so the atoms' spins add up to less than one, and H's small sphere holds only about 37% of a neutral H atom's. The spread is the share of the atoms over which the spin lies, by the participation ratio of their spins' sizes. The pattern's standard deviation is that in field of all the ESR lines together, resolved splittings included, from the couplings of all the cell's In, Ga and H, taken as those isotopes, over all directions, at a g of 2 and in a much greater field. It isn't one line's width, and where one nucleus gives most of it, ESR may see separate lines. In, Ga and Zn count as bonded to O within 2.65, 2.35 and 2.5 Å, and to H within 2.45, 2.2 and 2.25, and H to O within 1.3.", "film's_making": "The film is modelled by 8 cubic, periodic and stoichiometric cells of 180 atoms, with no surface and no hydrogen of their own. A learned potential cooled each from a melt, at 10 K/ps from 1,900 to 700 K, at no pressure. r²SCAN relaxed the cells to zero pressure, though a cube keeps a shear stress of about 1 GPa, and aged them: it put a vacancy (neutral, and +2) or a proton at each O, or a hydride beside each metal atom, relaxed, undid that and relaxed again, and kept any form that was over 0.04 eV lower with no O–O or metal–metal bond. A wider search can still find lower ones. A sputtered or ALD film isn't made so, and its structure may differ.", "known_errors": "Such a form is almost never the stable one, and many sites have none. Of about 2,100, 99% lay over the mean of the two neighbouring charges in HSE06, and a neutral H atom by 1.7 to 3.2 eV. In eight small radicals in r²SCAN, each element's largest principal values were on average within 3% of those of PySCF with all electrons. In another, whose spin lies in a p orbital of O, r²SCAN's isotropic part there was 50% too large, and HSE06's 4%. At a Zn with spin in its d shell, the core's term that is left out can exceed the isotropic coupling. In six defects' cells in r²SCAN, four k-points moved the largest isotropic coupling by at most 3%, though in three the gap closed, so a larger cell, which wasn't tried, might not hold the electron so. LAK's and HSE06's values are at r²SCAN's structure, and would differ at their own. No second code has repeated a film.", "lab_check": "Against the largest principal values at ten nuclei, of interstitial Zn in ZnSe, H in CaF₂, muonium in MgO and the radicals ZnH, GaO and InO, HSE06's median miss was 5%, with eight within 30%, which passes our bars of 15% and three quarters. r²SCAN's was 5%, and LAK's 6%. But the only Ga and In among them, in GaO and InO, were 46 and 68% too small in HSE06, 30 and 44% in r²SCAN, and 10 and 12% in LAK. We found no measured coupling of a vacancy, or in a film.", "series": "Hyperfine couplings: oxygen vacancies in amorphous In–Ga oxide (In:Ga = 1:1)", "cell": {"name": "cell 4, site 108, from a later search", "atoms_with_no_defect": "In36 Ga36 O108", "side_Å": 13.31, "film's_density_g/cm³": 6.02}, "charge": "+1", "metals_about_the_vacant_site_in_the_perfect_film": "InGa2", "electrons": "one more than O²⁻, OH⁻, H⁻ and H₂ need", "spin's_spread": {"r²SCAN": 0.044, "LAK": 0.044, "HSE06": 0.039}, "atom_with_the_most_spin_in_its_sphere": {"r²SCAN": "Ga 53", "LAK": "Ga 53", "HSE06": "Ga 53"}, "nuclei,_which_are_any_H_and_the_atoms_with_the_most_spin_or_contact_density": [{"nucleus": "⁶⁹Ga of atom 53", "neighbours": "O at 1.84, 1.95, 2.02 and 2.06 Å; nearest metal Ga at 2.73 Å", "from_the_defect_Å": 1.74, "in_the_perfect_film": "O at 1.81, 1.83, 1.94, 2.03 and 2.11 Å; nearest metal Ga at 2.99 Å", "moved_from_there_Å": 0.18, "spin_in_s,_p_and_d": {"r²SCAN": "0.069 0.083 0.010", "LAK": "0.071 0.083 0.009", "HSE06": "0.074 0.087 0.011"}, "isotropic_coupling_MHz": {"HSE06": 1375}, "principal_values_MHz": {"HSE06": [1317, 1318, 1489]}}, {"nucleus": "¹⁷O of atom 151", "neighbours_(and_how_many_O_each_metal_has)": "Ga at 1.83 Å (3 O), In at 2.35 Å (7 O), In at 2.38 Å (7 O), In at 2.45 Å (6 O)", "from_the_defect_Å": 2.94, "in_the_perfect_film": "Ga at 1.85 Å (4 O), In at 2.25 Å (7 O), In at 2.40 Å (7 O), In at 2.43 Å (6 O)", "moved_from_there_Å": 0.1, "spin_in_s,_p_and_d": {"r²SCAN": "0.005 0.115 0.000", "LAK": "0.005 0.116 0.000", "HSE06": "0.005 0.112 0.000"}, "isotropic_coupling_MHz": {"HSE06": -36.2}, "principal_values_MHz": {"HSE06": [-14.2, -14.4, -80.0]}}, {"nucleus": "⁶⁹Ga of atom 64", "neighbours": "O at 1.81, 1.83 and 1.83 Å; nearest metal Ga at 2.73 Å", "from_the_defect_Å": 1.77, "moved_from_there_Å": 0.11, "spin_in_s,_p_and_d": {"r²SCAN": "0.028 0.067 0.018", "LAK": "0.028 0.065 0.017", "HSE06": "0.030 0.071 0.019"}, "isotropic_coupling_MHz": {"HSE06": 535}, "principal_values_MHz": {"HSE06": [482, 485, 638]}}, {"nucleus": "¹⁷O of atom 153", "neighbours_(and_how_many_O_each_metal_has)": "Ga at 2.06 Å (4 O), In at 2.12 Å (6 O), In at 2.27 Å (5 O), In at 2.29 Å (7 O)", "from_the_defect_Å": 3.04, "in_the_perfect_film": "Ga at 2.11 Å (5 O), In at 2.11 Å (6 O), In at 2.22 Å (5 O), In at 2.28 Å (7 O)", "moved_from_there_Å": 0.06, "spin_in_s,_p_and_d": {"r²SCAN": "0.005 0.051 0.000", "LAK": "0.005 0.052 0.000", "HSE06": "0.005 0.050 0.000"}, "isotropic_coupling_MHz": {"HSE06": -44.0}, "principal_values_MHz": {"HSE06": [-34.0, -34.1, -64.0]}}, {"nucleus": "¹¹⁵In of atom 22", "neighbours": "O at 2.12, 2.14, 2.22, 2.26, 2.29 and 2.40 Å; nearest metal In at 3.08 Å", "from_the_defect_Å": 4.91, "in_the_perfect_film": "O at 2.08, 2.10, 2.21, 2.27, 2.30 and 2.42 Å; nearest metal In at 3.09 Å", "moved_from_there_Å": 0.03, "spin_in_s,_p_and_d": {"r²SCAN": "0.005 0.002 0.001", "LAK": "0.005 0.002 0.000", "HSE06": "0.005 0.002 0.001"}, "isotropic_coupling_MHz": {"HSE06": 136}, "principal_values_MHz": {"HSE06": [134, 134, 141]}}, {"nucleus": "¹¹⁵In of atom 17", "neighbours": "O at 2.12, 2.15, 2.18, 2.20, 2.26 and 2.34 Å; nearest metal Ga at 3.05 Å", "from_the_defect_Å": 4.8, "in_the_perfect_film": "O at 2.11, 2.15, 2.16, 2.18, 2.26 and 2.39 Å; nearest metal Ga at 3.02 Å", "moved_from_there_Å": 0.06, "spin_in_s,_p_and_d": {"r²SCAN": "0.002 0.001 0.001", "LAK": "0.002 0.001 0.001", "HSE06": "0.002 0.001 0.001"}, "isotropic_coupling_MHz": {"HSE06": 65.2}, "principal_values_MHz": {"HSE06": [63.3, 63.7, 68.7]}}], "ESR_pattern's_standard_deviation_mT": {"whole": {"r²SCAN": 59.1, "LAK": 59.8, "HSE06": 61.3}, "without_the_nucleus_that_adds_most": {"r²SCAN": 27.6, "LAK": 25.6, "HSE06": 27.0}}, "run_times": ["r²SCAN single point with spin, and hyperfine couplings, in VASP (179 atoms): 1,681 s on 16 vCPUs (Intel Xeon).", "LAK single point with spin, and hyperfine couplings, in VASP (179 atoms): 2,288 s on 16 vCPUs (Intel Xeon).", "HSE06 single point with spin, and hyperfine couplings, in VASP (179 atoms): 3,986 s on 32 vCPUs (Intel Xeon)."]}